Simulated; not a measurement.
{"material": "amorphous SiO₂/largely crystalline HfO₂ with an oxide layer of 50% Gd and 50% La", "family": "dipole layers between amorphous silica and largely crystalline hafnia", "design": {"dopant": "La", "codopant": "Gd", "share": 50}, "added_cations_1e14_per_cm2": {"Gd": 3.63, "La": 3.63}, "method": "Learned potentials made this structure. NEP89 quenched the two films, and PET-MAD relaxed them, and then, with every mass set to 25 u, melted the middle of the stack at 5000 K, held it at 3200 K for 4.5 ps, cooled it to 1400 K in 9 ps and then to 100 K, and relaxed it. r²SCAN in VASP at 420 eV (PAW, Γ point, dipole correction) then relaxed it for up to 12 steps, towards 0.12 eV/Å. Atoms tagged 0 stayed where the potentials put them, and those tagged 2 moved as one body. A threshold shift is the vacuum step of a blank, which is the same stack with a layer of HfO₂, less this stack's. The learned potential is poor for open 4f shells, so it melted Y in place of Gd, and only the DFT relaxation tells the two apart. There Gd is trivalent, with its 4f electrons held in the core, so their levels are left out of the gap. Our DFT code has no PAW file of Eu, Gd or Yb with 4f in the core, so VASP calculated these cells. The undoped ones are our DFT code's.", "check_against_measurements": "This method missed its check: for six elements, differences between mean shifts were 0.32 V off, where 0.25 was allowed and predicting no change gives 0.44. That supports a large change's direction, and not its size. The other quantities are unchecked. Measured with Gd alone, in other stacks: about −0.35 V from a cap of unknown dose, though +0.11 V without the gate's silicon overlayer (Caraveo-Frescas et al., Applied Physics Letters, 2012).", "limits": "There is no silicon channel, gate metal or fixed charge, and the layer was put at the interface by hand. The potentials have no explicit long-range electrostatics. PET-MAD's energies favour large dipoles more than r²SCAN's do, so it probably exaggerates differences between layers. The slab's free faces can set its gap. The melt's height is fixed by an assumed volume for each oxide, which the added thickness mostly repeats.", "note": "This is one small glass. Its step scatters from glass to glass by 0.6 to 1.2 V, depending on the layer, so only the mean of many is a prediction. A state's shares are of its weight inside VASP's PAW spheres, and another division would give other shares.", "zero_of_the_shifts": "The blank only adds HfO₂ to HfO₂, which should shift nothing, yet its vacuum step lies 0.26 ± 0.05 V from that of the stack with no layer, for an unknown cause. So the zero of these shifts is unsure by about that much, and those from the blank were mostly more negative than the measured ones.", "threshold_shift_of_all_cells_V": {"mean": -0.617, "standard_error": 0.077, "cells": 128, "mean_from_the_stack_with_no_layer": -0.352}, "r2SCAN": {"vacuum_step_hafnia_less_silica_eV": -1.077, "slab_gap_eV": 4.003, "highest_filled_state_shares": {"O": 0.95, "Si": 0.0, "Hf": 0.05, "La": 0.0, "Gd": 0.0}, "lowest_empty_state_shares": {"O": 0.05, "Si": 0.01, "Hf": 0.07, "La": 0.87, "Gd": 0.02}, "threshold_shift_V": -0.34, "largest_force_left_eV_per_angstrom": 0.369, "dopants": {"Gd": {"effective_coordination_number": 5.12, "oxygen_bond_angstrom": 2.252, "share_of_its_oxygens_on_Si": 0.74, "share_of_its_oxygens_on_Hf": 0.32}, "La": {"effective_coordination_number": 5.12, "oxygen_bond_angstrom": 2.442, "share_of_its_oxygens_on_Si": 0.83, "share_of_its_oxygens_on_Hf": 0.35}}, "Si_O_Si_bridges": 38, "oxygens_on_one_Si": 20, "O_O_bonds": 0}, "structure_from_the_learned_potentials": {"cell_angstrom": [10.5, 10.5, 30.0], "elements": "O O O O O O Si O O O O O Si Si O O Si O O Si O O Si Si O O O Si O Si Si O O O O O Si O O O Si O O Si Si Si O Si Si Si Si Si O O Si Si O O O O O Si O O Si O O O O O O O Hf O Hf Hf O Hf Hf Hf O Hf O O O O O O O Hf Hf O Hf Hf O O O O Hf O O O Hf O O O O Hf O O O O O Hf O O O Hf Hf Hf O Hf O O O Hf Hf O O O O O O O O O O Hf Hf O O O Hf O O O La La La Gd Gd O O O Gd O O O O O O O La Gd", "tags": "11011101000011110100001111110101011001101010001011111001111110011000000121112121222212212121211121221121211211122111211112222122112212222121112211111111111111111111", "positions_angstrom": [[8.952, 2.657, 16.866], [1.37, 9.1, 15.788], [5.738, 10.232, 6.564], [3.913, 6.484, 14.148], [1.004, 6.142, 14.661], [4.992, 2.136, 9.951], [6.43, 6.566, 7.793], [2.174, 5.796, 12.327], [1.25, 0.537, 7.677], [0.655, 1.933, 5.557], [3.642, 8.702, 7.003], [6.142, 5.999, 9.314], [5.158, 2.978, 13.097], [5.261, 7.054, 10.24], [10.056, 1.341, 9.377], [2.956, 8.32, 12.546], [0.728, 7.141, 8.194], [2.249, 1.922, 9.715], [9.621, 7.134, 5.647], [8.644, 1.46, 8.532], [10.139, 5.967, 7.951], [3.02, 0.403, 5.884], [3.416, 6.794, 12.588], [9.249, 4.184, 16.185], [0.197, 4.312, 12.906], [6.592, 0.398, 11.223], [10.306, 7.082, 12.616], [1.56, 5.035, 15.735], [0.461, 9.756, 5.452], [7.189, 9.362, 11.421], [0.999, 1.764, 8.714], [4.673, 6.411, 11.615], [2.16, 6.698, 7.541], [0.898, 7.53, 9.75], [6.328, 2.936, 11.948], [4.944, 6.432, 7.078], [1.363, 0.512, 6.061], [7.65, 2.275, 9.59], [6.721, 9.053, 13.003], [7.773, 0.113, 8.306], [3.715, 1.143, 9.814], [8.379, 9.39, 6.135], [8.045, 8.388, 15.334], [7.14, 9.61, 7.192], [4.124, 10.233, 6.942], [3.674, 7.267, 7.713], [5.466, 8.79, 15.202], [10.28, 2.947, 6.542], [0.683, 5.834, 13.034], [5.264, 5.784, 14.735], [1.373, 10.499, 14.952], [6.448, 1.935, 10.639], [0.14, 1.047, 15.39], [0.056, 8.493, 7.598], [9.87, 8.713, 6.145], [6.766, 8.149, 14.359], [1.331, 10.485, 13.329], [8.748, 9.233, 11.203], [5.406, 1.753, 14.149], [0.329, 3.976, 15.878], [8.22, 4.183, 14.985], [9.252, 5.818, 6.595], [8.962, 2.128, 7.08], [6.166, 8.356, 10.617], [9.222, 1.196, 16.144], [9.746, 4.379, 5.951], [3.961, 7.389, 9.308], [6.796, 8.162, 7.856], [7.65, 5.815, 7.0], [4.055, 0.388, 8.435], [0.745, 3.134, 7.857], [3.575, 0.172, 11.068], [5.248, 6.602, 23.018], [8.749, 4.082, 20.678], [5.25, 0.355, 19.15], [8.73, 5.488, 19.177], [5.247, 2.718, 24.491], [6.884, 8.06, 20.335], [3.497, 4.014, 24.121], [1.73, 0.18, 19.395], [1.748, 2.719, 24.494], [6.999, 9.265, 24.119], [10.498, 0.236, 22.733], [6.997, 2.765, 22.537], [7.217, 4.177, 18.693], [5.25, 7.97, 24.489], [5.247, 10.411, 24.543], [2.713, 0.878, 15.29], [3.496, 2.764, 22.536], [1.743, 5.484, 19.114], [3.498, 9.265, 24.119], [5.191, 0.713, 17.097], [6.995, 4.014, 24.121], [0.023, 2.966, 20.433], [6.908, 6.647, 18.859], [3.334, 9.406, 18.643], [3.498, 0.237, 22.729], [7.062, 1.428, 19.032], [8.746, 6.601, 23.019], [0.001, 8.015, 22.533], [8.702, 9.282, 20.55], [8.799, 1.59, 20.882], [10.498, 9.262, 24.12], [3.365, 1.497, 18.9], [3.499, 5.487, 22.732], [9.061, 5.554, 17.037], [5.196, 1.625, 20.82], [1.747, 6.601, 23.017], [0.144, 9.462, 18.835], [0.085, 1.472, 19.018], [3.23, 4.123, 18.53], [8.748, 7.97, 24.49], [8.747, 10.411, 24.548], [7.015, 2.968, 20.372], [0.046, 4.35, 18.911], [3.689, 6.725, 18.767], [10.498, 2.762, 22.539], [8.826, 0.286, 19.27], [10.493, 8.158, 20.426], [3.483, 2.988, 20.386], [1.797, 9.3, 20.789], [5.249, 1.351, 23.019], [3.499, 8.014, 22.534], [1.747, 5.16, 24.544], [5.247, 5.161, 24.546], [5.357, 5.11, 18.381], [1.747, 1.351, 23.021], [8.749, 2.72, 24.494], [5.213, 4.101, 20.217], [1.777, 1.573, 20.912], [8.744, 5.16, 24.547], [6.996, 5.487, 22.732], [1.769, 6.792, 20.744], [7.001, 8.015, 22.534], [1.747, 7.969, 24.488], [7.0, 0.239, 22.731], [1.748, 10.41, 24.547], [3.576, 8.069, 20.393], [10.496, 4.015, 24.123], [5.19, 9.357, 20.515], [5.233, 6.904, 20.942], [8.737, 6.808, 20.822], [8.75, 1.352, 23.022], [10.495, 5.487, 22.733], [1.782, 6.05, 16.993], [6.532, 6.581, 14.112], [1.577, 2.688, 13.423], [3.523, 7.93, 16.701], [10.043, 7.769, 16.601], [0.369, 8.683, 11.418], [3.577, 2.392, 16.827], [7.906, 0.996, 15.229], [9.007, 10.474, 17.19], [5.329, 3.557, 17.069], [6.857, 9.967, 16.516], [3.652, 2.833, 12.586], [1.807, 4.108, 20.674], [2.71, 3.984, 15.328], [5.115, 6.047, 16.346], [6.878, 9.443, 18.649], [5.44, 4.26, 14.149], [10.44, 6.89, 18.828], [4.117, 10.281, 13.126], [6.717, 2.825, 15.6]]}, "structure_after_r2SCAN": {"cell_angstrom": [10.5, 10.5, 30.0], "elements": "O O O O O O Si O O O O O Si Si O O Si O O Si O O Si Si O O O Si O Si Si O O O O O Si O O O Si O O Si Si Si O Si Si Si Si Si O O Si Si O O O O O Si O O Si O O O O O O O Hf O Hf Hf O Hf Hf Hf O Hf O O O O O O O Hf Hf O Hf Hf O O O O Hf O O O Hf O O O O Hf O O O O O Hf O O O Hf Hf Hf O Hf O O O Hf Hf O O O O O O O O O O Hf Hf O O O Hf O O O La La La Gd Gd O O O Gd O O O O O O O La Gd", "tags": "11011101000011110100001111110101011001101010001011111001111110011000000121112121222212212121211121221121211211122111211112222122112212222121112211111111111111111111", "positions_angstrom": [[9.088, 2.255, 16.656], [1.463, 8.665, 15.533], [5.738, 10.232, 6.564], [3.961, 6.122, 14.097], [1.094, 5.702, 14.486], [5.017, 2.035, 9.988], [6.43, 6.566, 7.793], [2.21, 5.661, 12.136], [1.25, 0.537, 7.677], [0.655, 1.933, 5.557], [3.642, 8.702, 7.003], [6.142, 5.999, 9.314], [5.161, 2.781, 13.005], [5.242, 7.01, 10.228], [10.057, 1.352, 9.38], [3.049, 8.13, 12.695], [0.728, 7.141, 8.194], [2.25, 1.915, 9.722], [9.621, 7.134, 5.647], [8.644, 1.46, 8.532], [10.139, 5.967, 7.951], [3.02, 0.403, 5.884], [3.447, 6.588, 12.578], [9.427, 3.757, 15.949], [0.346, 3.965, 12.62], [6.638, 0.286, 11.212], [10.298, 6.767, 12.561], [1.722, 4.561, 15.49], [0.461, 9.756, 5.452], [7.256, 9.248, 11.315], [0.999, 1.764, 8.714], [4.714, 6.314, 11.587], [2.16, 6.698, 7.541], [0.97, 7.474, 9.739], [6.423, 2.768, 11.964], [4.944, 6.432, 7.078], [1.363, 0.512, 6.061], [7.658, 2.252, 9.589], [6.936, 8.821, 12.903], [7.773, 0.113, 8.306], [3.703, 1.094, 9.837], [8.379, 9.39, 6.135], [8.208, 7.931, 15.151], [7.14, 9.61, 7.192], [4.124, 10.233, 6.942], [3.674, 7.267, 7.713], [5.611, 8.378, 14.985], [10.28, 2.947, 6.542], [0.727, 5.507, 12.847], [5.38, 5.482, 14.608], [1.437, 10.057, 14.678], [6.487, 1.836, 10.627], [0.384, 0.679, 15.343], [0.056, 8.493, 7.598], [9.87, 8.713, 6.145], [6.935, 7.776, 14.16], [1.038, 10.128, 13.116], [8.783, 9.111, 10.982], [5.352, 1.502, 14.028], [0.491, 3.515, 15.658], [8.432, 3.802, 14.716], [9.252, 5.818, 6.595], [8.962, 2.128, 7.08], [6.092, 8.349, 10.592], [9.409, 0.789, 15.972], [9.746, 4.379, 5.951], [3.961, 7.389, 9.308], [6.796, 8.162, 7.856], [7.65, 5.815, 7.0], [4.055, 0.388, 8.435], [0.745, 3.134, 7.857], [3.483, 0.127, 11.092], [5.397, 5.992, 22.755], [8.898, 3.479, 20.427], [5.36, -0.21, 18.934], [8.886, 4.917, 18.964], [5.396, 2.108, 24.228], [7.039, 7.494, 20.104], [3.646, 3.404, 23.858], [1.866, -0.386, 19.167], [1.897, 2.109, 24.23], [7.148, 8.656, 23.856], [10.647, -0.374, 22.47], [7.146, 2.155, 22.274], [7.343, 3.65, 18.492], [5.399, 7.361, 24.226], [5.396, 9.801, 24.28], [2.874, 0.328, 14.829], [3.644, 2.154, 22.273], [1.888, 4.918, 18.884], [3.647, 8.655, 23.856], [5.257, 0.172, 16.892], [7.144, 3.405, 23.858], [0.166, 2.396, 20.192], [7.081, 6.11, 18.65], [3.485, 8.875, 18.439], [3.647, -0.373, 22.466], [7.194, 0.876, 18.77], [8.894, 5.991, 22.756], [0.15, 7.405, 22.269], [8.862, 8.686, 20.325], [8.93, 0.996, 20.641], [10.647, 8.652, 23.857], [3.487, 0.95, 18.662], [3.648, 4.877, 22.469], [9.2, 5.08, 16.852], [5.333, 1.038, 20.572], [1.896, 5.991, 22.754], [0.273, 8.9, 18.609], [0.218, 0.904, 18.807], [3.368, 3.586, 18.315], [8.897, 7.36, 24.227], [8.896, 9.802, 24.285], [7.154, 2.393, 20.115], [0.196, 3.789, 18.688], [3.831, 6.191, 18.55], [10.647, 2.152, 22.276], [8.955, -0.294, 19.062], [10.647, 7.583, 20.188], [3.611, 2.415, 20.139], [1.936, 8.719, 20.541], [5.398, 0.742, 22.755], [3.648, 7.404, 22.271], [1.896, 4.55, 24.281], [5.396, 4.551, 24.282], [5.489, 4.609, 18.214], [1.896, 0.741, 22.757], [8.898, 2.11, 24.23], [5.35, 3.504, 19.985], [1.927, 0.984, 20.67], [8.893, 4.551, 24.284], [7.145, 4.877, 22.468], [1.927, 6.207, 20.511], [7.15, 7.406, 22.27], [1.896, 7.359, 24.225], [7.149, -0.371, 22.468], [1.897, 9.8, 24.283], [3.728, 7.494, 20.16], [10.646, 3.405, 23.86], [5.34, 8.773, 20.263], [5.383, 6.318, 20.689], [8.9, 6.213, 20.592], [8.898, 0.742, 22.759], [10.644, 4.877, 22.47], [1.944, 5.547, 16.777], [6.597, 6.243, 13.846], [1.624, 2.229, 13.005], [3.669, 7.477, 16.488], [10.215, 7.28, 16.401], [0.34, 8.514, 11.464], [3.737, 1.886, 16.528], [8.117, 0.583, 15.007], [9.179, 10.049, 16.996], [5.464, 3.122, 16.857], [7.03, 9.554, 16.335], [3.703, 2.773, 12.39], [1.944, 3.523, 20.432], [2.85, 3.513, 15.05], [5.318, 5.698, 16.214], [7.066, 8.912, 18.455], [5.538, 3.967, 14.082], [10.601, 6.324, 18.619], [4.476, 9.936, 12.976], [6.909, 2.456, 15.374]]}, "run_times": ["melt and quench of 2 cells with the learned potential PET-MAD, 64 runs (164 atoms): 2,233 to 5,214 s each on 4 vCPUs (AMD EPYC, Intel Xeon).", "r²SCAN relaxation in VASP, 128 runs (164 atoms): 1,324 to 6,794 s each on 16 vCPUs (AMD EPYC, Intel Xeon).", "HSE06 single point in VASP, 4 runs (164 atoms): 1,535 to 2,508 s each on 16 vCPUs (AMD EPYC)."]}